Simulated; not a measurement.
{"formula": "C22H22N4", "space_group": "P-1", "property": "effective masses", "method": {"name": "r²SCAN+rVV10 without spin–orbit coupling or phonons, as the bare bands' conductivity masses, averaged over each edge's carriers at 300 K", "program": "The DFT code and BoltzTraP2 26.3.1"}, "notes": ["A carrier's mass is the harmonic mean over directions.", "The distance to the next band is the least at one k-point, among the states within 0.1 eV of the edge.", "Coordinates of k are in the reciprocal axes of the conventional cell.", "The remaining notes are on the crystal's structure and ground state.", "In a crystal of molecules, the gap in r²SCAN+rVV10 was typically 35 to 45% narrower than by G₀W₀ in our tests."], "caution": "Some of these results are doubtful; see the notes after them.", "structure": {"cell": {"a": 6.306, "b": 7.241, "c": 9.925, "alpha": 75.99, "beta": 78.61, "gamma": 73.13}, "sites": [["C", "2i", 0.0181, 0.4878, 0.2035], ["C", "2i", 0.0205, 0.799, 0.4405], ["C", "2i", 0.0864, 0.6799, 0.5776], ["C", "2i", 0.1148, 0.9496, 0.2085], ["C", "2i", 0.1972, 0.4592, 0.8315], ["C", "2i", 0.2222, 0.1408, 0.5757], ["C", "2i", 0.3076, 0.6341, 0.6037], ["C", "2i", 0.3152, 0.9734, 0.1016], ["C", "2i", 0.3638, 0.5229, 0.7322], ["C", "2i", 0.3565, 0.9008, 0.9784], ["C", "2i", 0.4614, 0.073, 0.1223], ["H", "2i", 0.0063, 0.0963, 0.2189], ["H", "2i", 0.0144, 0.8773, 0.1701], ["H", "2i", 0.153, 0.5341, 0.1286], ["H", "2i", 0.2341, 0.3679, 0.9323], ["H", "2i", 0.2668, -0.0088, 0.6361], ["H", "2i", 0.2598, 0.2358, 0.6336], ["H", "2i", 0.2446, 0.8221, 0.961], ["H", "2i", 0.3252, 0.1503, 0.474], ["H", "2i", 0.4302, 0.6858, 0.5222], ["H", "2i", 0.4298, 0.1318, 0.2172], ["H", "2i", 0.4646, 0.5156, 0.2473], ["N", "2i", 0.0746, 0.3803, 0.3267], ["N", "2i", 0.1774, 0.8413, 0.3446]], "relaxed_in": "r²SCAN+rVV10", "starting_structure": "a measured one from the Crystallography Open Database"}, "values": {"electron_mass_mₑ": 5.9, "electron_masses_by_direction_mₑ": {"at 5° from [1−10]": 2.9, "at 6° from [110]": 7.2, "at 5° from the normal to the ab plane": 42}, "electron_density_of_states_mass_mₑ": 5.5, "effective_density_of_conduction_states_at_300_K_per_cm3": 3.2e+20, "conduction_bottom_at": "zone-boundary point k = (0, 0, 0.5)", "distance_to_the_next_conduction_band_eV": 0.16, "hole_mass_mₑ": 8.6, "hole_masses_by_direction_mₑ": {"at 18° from the normal to the bc plane": 4.6, "at 20° from the normal to the ab plane": 9.5, "at 17° from b": 39}, "hole_density_of_states_mass_mₑ": 7.8, "effective_density_of_valence_states_at_300_K_per_cm3": 5.5e+20, "valence_top_at": "zone-boundary point k = (0, 0, 0.5)", "distance_to_the_next_valence_band_eV": 0.0}, "ground_state": {"method": "r²SCAN+rVV10", "program": "dft", "energy_above_hull_meV_per_atom": 187, "magnetic_order": "none"}, "notes_on_the_results": {"notes": ["HSE06 puts the valence top at zone-boundary point k = (0.5, 0.5, 0), so the holes' masses may differ from these."], "on_the_method": {"known_error": "We have no test on crystals of molecules or on bands as narrow as its electrons' and holes', whose masses depend strongly on the functional, and whose real carriers often hop as small polarons."}}, "run_times": {"this_property": ["r²SCAN+rVV10 single point with band energies, 5 runs (48 atoms, 24 k-points): from 9 s (bands at 14 k-points) to 28 s (bands at 320 k-points) on 16 vCPUs (AMD EPYC), summing to 1.7 min.", "BoltzTraP2, band interpolation and Boltzmann transport (48 atoms, 7 bands, 347 irreducible k-points): 5 s on 4 vCPUs (Intel Xeon).", "Together these used 27 vCPU-minutes."]}}